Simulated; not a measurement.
{"formula": "AgGaTe2", "space_group": "I-42d", "property": "point defect", "of": {"defect": "interstitial Te"}, "method": {"name": "r²SCAN+rVV10 supercell at one k-point, searched from several starting structures in PBEsol, corrected for its size, and set against HSE06's band edges", "program": "VASP 6.6.1, with our DFT code for the band edges and the permittivity, and pydefect 0.10.1 for the correction", "known_error": "This sort of defect wasn't checked systematically, but donors' levels deeper than 0.1 eV were 0.4 eV from measured ones on average, and anion vacancies' 0.6 eV; formation energies were 0.5 eV off for Schottky and Frenkel pairs, nearly all in halides, and a like calculation of neutral oxygen vacancies was 0.8 eV off."}, "notes": ["Charges from +2 to −2 were calculated, in a supercell of 48 atoms whose images lie 11.7 Å apart. There, at one mean-value k-point, away from Γ, VASP relaxed 24 defect structures with PBEsol, and then, with r²SCAN+rVV10, the best at each charge that the defect held. A relaxation stops, often at its first step in the second functional, once it is predicted to gain under 4 meV more in the first or 8 meV in the second, and that gain is counted. One that runs out of steps may have up to 50 meV left. The size correction (after Kumagai and Oba) uses a static permittivity of 11.9 to 12.3 by axis.", "Each charge's spin was chosen at a k-point that splits degenerate levels, and in PBEsol unless another came close there, so a higher one may be the true one. Only its likeliest places were calculated, so a lower one may have been missed. Only the nearest neighbours are listed, so longer bonds may be left out.", "The remaining notes are on the crystal's structure and ground state.", "r²SCAN+rVV10 puts Cu's and Ag's filled d levels too high, so such a compound's gap is typically 0.6 to 1.1 eV too narrow, and can close.", "With spin–orbit coupling a gap in r²SCAN+rVV10 is usually too narrow, so it needn't be nearer the real one than the gap without."], "caution": "Some of these results are doubtful; see the notes after them.", "values": {"stable_charges": null, "transition_levels": null, "formation_energy_with_fermi_level_at_valence_band_top_eV": null, "formation_energy_with_fermi_level_in_mid_gap_eV": null}, "structure": {"cell": {"a": 6.327, "c": 12.049}, "sites": [["Ag", "4a", 0, 0, 0], ["Ga", "4b", 0, 0, 0.5], ["Te", "8d", 0.2685, 0.25, 0.125]], "relaxed_in": "r²SCAN+rVV10", "starting_structure": "a measured one from the Crystallography Open Database"}, "ground_state": {"method": "r²SCAN+rVV10", "program": "our DFT code", "energy_above_hull_meV_per_atom": 0, "magnetic_order": "none"}, "notes_on_the_results": {"notes": ["The band edges are HSE06's, by our DFT code, 1.2 eV apart. Aligned by the mean electrostatic potential, HSE06's valence-band top lies 0.27 eV below r²SCAN+rVV10's, and its conduction-band bottom 0.22 eV above r²SCAN+rVV10's, whose gap is 0.76 eV with the supercell's settings. These values leave out spin–orbit coupling, which narrows the ground state's gap by 0.18 eV. Unless it is said below, a deep level stays put while those edges move, so its depth changes by that edge's shift.", "The defect's levels aren't settled, since at a charge of −2 the whole cell rearranged. Started from the same rearrangement, the perfect supercell gains nothing that matters in PBEsol, so the rearrangement is the defect's own, and reaches too far for this cell.", "The study goes on without counting those runs of the defect, so none of the numbers below is settled. That leaves no calculated state at a charge of −2, though one there may be stable. It may lie far lower, so any formation energy below may be far too high, and any charge beyond those that were calculated is a guess. As the Fermi level rises through the gap, the defect's charge goes from +1 to 0. (+1/0) lies 0.14 eV above the valence-band top and 1.10 eV below the conduction-band bottom.", "At a charge of 0, it has 1 Ga at 2.54 Å, 1 Te at 2.71 Å and 2 Ag at 2.96 to 3.12 Å, and one Te atom has moved 1.1 Å away from it. At a charge of +1, with one unpaired electron and 50% of the atoms' spin on two Te, it has 1 Ga at 2.59 Å, 1 Te at 2.74 Å and 2 Ag at 2.90 to 2.93 Å, and one Te atom has moved 1.5 Å away from it.", "Formation energy, not settled: 1.87 eV with the Fermi level in mid-gap (1.73 eV at the valence-band top and 1.87 eV at the conduction-band bottom), under the conditions of growth that favour the defect most, with a chemical potential, counted from the element at 0 K, of 0.00 eV for Te, in equilibrium with elemental Te. Under the conditions that favour it least, it costs 0.37 eV more.", "At a charge of 0 and −2 at least one starting structure didn't settle, or rearranged the whole cell, and is left out.", "These further numbers aren't settled. A state at a charge of −2 isn't counted, since the whole cell rearranged. If it is counted, then by r²SCAN+rVV10's own states, at +2, +1, 0, −1 and −2, the uncounted state at a charge of −2 misses being stable by 0.51 eV.", "The remaining notes are on the crystal's structure and ground state.", "Learned potentials relaxed some other structures of this formula and put them higher, and DFT didn't calculate them, so one may still be lower."]}, "run_times": {"this_property": ["Our DFT code, r²SCAN single point, 2 runs (8 atoms): 6 s (36 k-points) and 11 s (147 k-points) on 4 vCPUs (AMD EPYC).", "Our DFT code, r²SCAN single point with band energies, 3 runs (8 atoms): from 11 s (5×5×5 k-mesh, bands at 3 k-points) to 21 s (5×5×5 k-mesh, bands at 61 k-points) on 4 vCPUs, summing to 43 s.", "Our DFT code, HSE06 single point with band energies (8 atoms, 75 k-points, bands at 1 k-point): 46 s on 16 vCPUs (Intel Xeon 6975P-C).", "Our DFT code, HSE06 single point (8 atoms, 75 k-points): 53 s on 16 vCPUs (Intel Xeon).", "Our DFT code, r²SCAN DFPT Γ-point phonons, permittivity and Born charges with their ground state (8 atoms, 147 k-points, further k-points of its own for the field's response): 2.3 min on 16 vCPUs (AMD EPYC).", "pydefect, finite-size charge corrections, 22 runs: 2 to 3 s each on 4 vCPUs, summing to 49 s.", "Its runs, timed or not, include those on the perfect crystal, and any on an element, but not those behind its hull of competing phases."]}}